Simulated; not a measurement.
{"formula": "ScHfAl", "space_group": "P6_3/mmc", "property": "Bader charges", "method": {"name": "r²SCAN, with Bader's analysis of the density", "program": "our DFT code", "known_error": "In our tests on over 100 crystals, our DFT code's and VASP's mean charges of an element differed by 0.01 e in the median, and by about 0.3 e at most, in perchlorates, where our DFT code's match a calculation with all the electrons."}, "notes": ["A Bader charge is not an oxidation state: in a salt it's usually smaller, and in an alloy it also counts how the atoms share the space.", "Our own script averages the atoms' charges, and gives any maximum of the density on a bond between two like atoms of a non-metal or metalloid to those atoms.", "Electrons between the atoms, as in an electride, count as an atom's unless the density has a maximum there.", "The values leave out spin–orbit coupling."], "caution": "The crystal's structure or ground state is in some doubt; see the notes after the results.", "structure": {"cell": {"a": 4.84, "c": 6.024}, "sites": [["Sc", "2c", "1/3", "2/3", 0.25], ["Hf", "2a", 0, 0, 0], ["Al", "2d", "1/3", "2/3", 0.75]], "relaxed_in": "r²SCAN", "starting_structure": "a calculated one from the Alexandria database"}, "values": {"mean_charges_e": {"Sc": 1.29, "Hf": 0.33, "Al": -1.62}, "mean_basin_volumes_Å3": {"Sc": 12.3, "Hf": 21.8, "Al": 27.1}}, "ground_state": {"method": "r²SCAN", "program": "our DFT code", "energy_above_hull_meV_per_atom": 60, "magnetic_order": "antiferromagnetic"}, "notes_on_the_results": {"notes": ["The remaining notes are on the crystal's structure and ground state.", "Only some starts reach its moments, and DFT often gives such a metal moments that the real one lacks, so this one's may not be real."]}, "run_times": {"this_property": ["Our DFT code, r²SCAN single point with Bader charges, 2 runs (12 atoms, 400 k-points, spin-polarised): 30 to 39 s each on 16 vCPUs (AMD EPYC)."]}}